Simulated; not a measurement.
{"property": "core-level binding energies and their shifts (XPS)", "surface": "amorphous Al₂O₃ with 7.2 OH per nm²", "species": "BuNH2 (butylamine), adsorbed whole. Its N is bonded to 1 Al of the surface.", "structure_from": "r²SCAN+rVV10 in our DFT code relaxed it, after a search with a learned potential. It's the lowest structure found in which the adsorbate stays whole, and its reactions, which may lead lower, weren't searched for. In that functional it lies at -1.68 eV from the clean slab and the free adsorbate.", "series": ["Core levels after adsorption of ammonia and the primary amines, RNH2, on amorphous Al₂O₃ with 7.2 OH per nm², changing the group R", "Core levels after adsorption of butyl compounds, BuX, on amorphous Al₂O₃ with 7.2 OH per nm², changing the head group X", "Core levels after adsorption of BuNH2 on hydroxylated amorphous oxides, changing the oxide"], "slab": "The slab was cut from a glass that the learned potential PET-MAD-S 1.6 quenched from the melt, and that r²SCAN+rVV10 relaxed to zero stress. Its lower part is held, and carries three split water molecules. That potential placed the water, and annealed the slab, and r²SCAN+rVV10 then chose among several forms. Here its cell has 36 Al, 61 O, 25 H, 4 C and N in all, on 1.11 nm², which makes 0.90 of the added species per nm². This is one patch of 1.1 nm² of one glass, whose sites differ from each other and from other patches'. The clean face is metastable, as a rearranged form of a slab of 111 atoms lies about 1.0 eV lower in r²SCAN+rVV10.", "definition": "A binding energy is the energy that takes one electron out of that atom's core shell, with the other electrons relaxed and the nuclei held, as in the main line of an X-ray photoelectron spectrum (XPS). It counts from the clean face's vacuum level, with the substrate's own lines held where they are on the clean face, as spectra are aligned in practice. A measured spectrum counts from the sample's Fermi level, and so lies several eV lower, so it's the distances between the lines here, the substrate's included, that compare with one. A shift is this line less the other, so that a positive one is a higher binding energy. Its initial-state part is the change in the depth of the shell's Kohn–Sham level without a hole, and its final-state part is the rest, which is negative where the hole is better screened. Satellites, multiplets and vibrations are left out.", "method": "Plane-wave PAW DFT in VASP 6.6.1, in r²SCAN, HSE06 and PBEsol, all on that one structure, with a cutoff of 450 eV, real-space projectors, Gaussian smearing of 0.05 eV, the Γ point, and the Coulomb kernel cut off across the vacuum. The PAW files are Al_GW, O, H, C and N_GW. Each energy is the difference of two self-consistent total energies, with and without the hole (ΔSCF). The hole is spherical and has no spin, and the rest of the core is frozen. The runs have no spin. The electron leaves the slab. Our own classical correction turns the thin slab, with a hole in every cell, into a thick solid with one hole. It treats the hole as a charge in a layered dielectric (after Komsa and Pasquarello, Phys. Rev. Lett. 110, 095505, 2013), whose permittivity is the slab's own answer to a field in r²SCAN. With a hole the bands' fillings are held, with few or no empty bands, so VASP's warnings of too few bands and of their order are expected. The energy is minimised until a step gains under 3 meV, or for at most 16 steps (twice, if those still gain over 30), in PBEsol from the ground state's orbitals, and then in each other functional from the last one's. That aims at the state which grows out of the ground state, though where the hole pulls an empty level down, electrons can drift into it. Charges are Bader's, from critic2, and count the hole's own. They're only a rough guide to a shift, since a hole makes its atom's basin swell, and the border between two atoms of one element moves easily. So a species' gain of Bader electrons overstates what the hole draws from the slab, most of all where its atom is bonded to the surface. A bond here is a distance within about 0.4 Å of the sum of two covalent radii.", "scale": "The calculation gives only differences, so each functional is made to match one measured line of each element, which no shift depends on: N 1s at 405.52 eV in NH3 gas (as given by Jana and Herbert, 2023); C 1s at 290.84 eV in CH4 gas (as given by Wang and Chong, 2025); Al 2p3/2 at 72.7 eV from the Fermi level in aluminium (as given by Preobrajenski et al., 2021), with HSE06 made to match r²SCAN on AlCl3 gas instead; O 1s at 539.9 eV in H2O gas (as given by Ozaki et al., 2016). ", "known_errors": "Our lab check was on OH, water and small molecules on oxides, half of them on TiO₂. r²SCAN missed 14 measured shifts between two lines of one element in one sample by 0.30 eV on average, or 11% of their mean size (HSE06 by 0.31 eV and PBEsol by 0.29 eV), and by 1.1 at most, and had the right sign in 14 of the 14 of 0.2 eV or more. It missed 4 distances between lines of unlike elements by 0.34 eV on average, or 0.16% (HSE06 by 0.26 eV and PBEsol by 0.53 eV), and by 0.5 at most. That met our own marks. The scale of Al is set in a metallic crystal, and carries over to other materials less well. On such scales r²SCAN's binding energies of gases were off from measurements by -0.1 to +0.1 eV for Sn, -1.2 to -0.3 eV for Ti, -1.1 to -0.3 eV for Cr, +0.3 to +0.4 eV for Fe and +0.2 to +0.9 eV for Co (at most 0.3%), and no other element was tested. A distance between such a line and another element's has that error too, and shifts between like compounds should be surer. On the molecules by which we chose the PAW files, r²SCAN's shifts differed on average from those of all-electron PySCF, whose whole core relaxes, by 0.04 eV for N (1%; 8 molecules; 0.02 eV in the final-state part alone), 0.05 eV for C (1%; 10 molecules; 0.03 eV in the final-state part alone), 0.15 eV for Al (6%; 6 molecules; 0.09 eV in the final-state part alone) and 0.03 eV for O (2%; 8 molecules; 0.05 eV in the final-state part alone). In tests on a few insulators and semiconductors, a line moved by 0.03 eV on average and 0.16 at most with the holes twice as far apart, at the same coverage (21 holes, in PBEsol); by 0.03 eV on average and 0.10 at most with a thicker slab (9 holes, in PBEsol); by 0.01 eV on average and 0.08 at most with a finer k-mesh (15 holes, in PBEsol); by 0.03 eV on average and 0.13 at most with a cutoff of 600 eV and exact projectors (9 holes, in r²SCAN). Between our thin slabs of one compound, the distance of the substrate's own lines from each other varies by up to about 0.4 eV (0.7 in SrTiO₃). No shift of a surface species from a free molecule was checked against measurements, and such a one also has the error of the face's vacuum level. The lines are for this coverage, and include the field of the species in the other cells. In three PBEsol tests outside metals, a quarter of the coverage moved a line by 0.14 to 0.37 eV, or 14 to 27% of the species' change to the vacuum level. A line also depends on its structure: bonds 0.02 Å shorter moved one molecule's Hf 4f by 0.22 eV.", "substrate": {"about": "Its own lines are of a hole on one atom near the clean slab's middle, which is only 5 Å under its outermost atoms, moved by their initial-state shifts to the mean of that element's atoms there.", "binding_energy_eV": {"Al 2p3/2": {"r²SCAN": 79.2, "HSE06": 79.16, "PBEsol": 78.93}, "O 1s": {"r²SCAN": 536.03, "HSE06": 535.99, "PBEsol": 536.04}}, "standard_deviation_of_those_atoms'_levels_in_r²SCAN_eV": {"Al": 0.38, "O": 0.44}, "electronic_permittivity_in_the_slab's_middle_in_r²SCAN": 2.8, "change_of_the_vacuum_level_from_the_clean_face's_in_r²SCAN_eV": -0.72}, "lines": [{"line": "N 1s", "atom": "N1", "which_is": "N in BuNH2, bonded to 2 H and C, and to Al of the surface", "atoms_like_it_with_itself": 1, "bond_lengths_ang": {"H": [1.02, 1.02], "C": [1.49], "surface Al": [2.06]}, "height_over_the_clean_face's_outermost_heavy_atom_ang": 0.1, "binding_energy_eV": {"r²SCAN": 406.02, "HSE06": 406.09, "PBEsol": 405.97}, "shifts": [{"from": "free BuNH2's N bonded to 2 H and C", "eV": {"r²SCAN": 1.26, "HSE06": 1.3, "PBEsol": 1.18}, "initial-state_part_in_r²SCAN_eV": 2.36, "final-state_part_in_r²SCAN_eV": -1.1}], "in_r²SCAN": {"bader_charge_without_and_with_the_hole_e": [-1.27, -1.29], "species'_gain_of_bader_electrons_with_the_hole": 0.12, "correction_for_the_hole's_images_already_included_eV": 2.98}}, {"line": "C 1s", "atom": "C2", "which_is": "C in BuNH2, bonded to 2 H, N and C", "atoms_like_it_with_itself": 1, "bond_lengths_ang": {"H": [1.09, 1.1], "N": [1.49], "C": [1.52]}, "height_over_the_clean_face's_outermost_heavy_atom_ang": 0.5, "binding_energy_eV": {"r²SCAN": 291.71, "HSE06": 291.77, "PBEsol": 291.65}, "shifts": [{"from": "free BuNH2's C bonded to 2 H, N and C", "eV": {"r²SCAN": 0.44, "HSE06": 0.48, "PBEsol": 0.34}, "initial-state_part_in_r²SCAN_eV": 1.39, "final-state_part_in_r²SCAN_eV": -0.95}], "in_r²SCAN": {"bader_charge_without_and_with_the_hole_e": [0.32, -0.74], "species'_gain_of_bader_electrons_with_the_hole": 0.1, "correction_for_the_hole's_images_already_included_eV": 3.04}}, {"line": "C 1s", "atom": "C3", "which_is": "C in BuNH2, bonded to 2 H and 2 C", "atoms_like_it_with_itself": 2, "bond_lengths_ang": {"H": [1.09, 1.1], "C": [1.52, 1.53]}, "height_over_the_clean_face's_outermost_heavy_atom_ang": 0.7, "binding_energy_eV": {"r²SCAN": 290.37, "HSE06": 290.41, "PBEsol": 290.36}, "shifts": [{"from": "free BuNH2's C bonded to 2 H and 2 C (the one at 290.58 eV in r²SCAN, 1.52 and 1.52 Å from its heavy neighbours)", "eV": {"HSE06": -0.2, "PBEsol": -0.29}, "initial-state_part_in_r²SCAN_eV": 0.62, "final-state_part_in_r²SCAN_eV": -0.83}], "in_r²SCAN": {"bader_charge_without_and_with_the_hole_e": [0.02, -1.07], "species'_gain_of_bader_electrons_with_the_hole": 0.07, "range_of_the_like_atoms'_initial-state_shifts_from_this_one_eV": [0.0, 0.22], "correction_for_the_hole's_images_already_included_eV": 3.08}}, {"line": "C 1s", "atom": "C4", "which_is": "C in BuNH2, bonded to 3 H and C", "atoms_like_it_with_itself": 1, "bond_lengths_ang": {"H": [1.09, 1.09, 1.09], "C": [1.52]}, "height_over_the_clean_face's_outermost_heavy_atom_ang": 0.6, "binding_energy_eV": {"r²SCAN": 290.16, "HSE06": 290.19, "PBEsol": 290.11}, "shifts": [{"from": "free BuNH2's C bonded to 3 H and C", "eV": {"r²SCAN": -0.39, "HSE06": -0.37, "PBEsol": -0.47}, "initial-state_part_in_r²SCAN_eV": 0.5, "final-state_part_in_r²SCAN_eV": -0.89}], "in_r²SCAN": {"bader_charge_without_and_with_the_hole_e": [0.04, -1.1], "species'_gain_of_bader_electrons_with_the_hole": 0.06, "correction_for_the_hole's_images_already_included_eV": 3.07}}, {"line": "Al 2p3/2", "atom": "Al5", "which_is": "surface Al bonded to 5 O, and to N of the species", "atoms_like_it_with_itself": 1, "bond_lengths_ang": {"O": [1.83, 1.88, 1.89, 1.97, 2.13], "species N": [2.06]}, "height_over_the_clean_face's_outermost_heavy_atom_ang": -1.9, "binding_energy_eV": {"r²SCAN": 79.78, "HSE06": 79.75, "PBEsol": 79.48}, "shifts": [{"from": "the substrate's own line", "eV": {"r²SCAN": 0.58, "HSE06": 0.59, "PBEsol": 0.55}, "initial-state_part_in_r²SCAN_eV": 0.49, "final-state_part_in_r²SCAN_eV": 0.09}], "in_r²SCAN": {"bader_charge_without_and_with_the_hole_e": [2.51, 2.93], "correction_for_the_hole's_images_already_included_eV": 2.75}}], "agreement_of_the_functionals": {"shifts_whose_sign_they_agree_on": 5, "shifts_whose_sign_they_disagree_on": 0, "their_mean_span": "0.10 eV, or 17% of the shifts' mean size"}, "clean_face's_top_atoms'_binding_energies_in_r²SCAN_eV": ["Al bonded to 5 O, 1.4 Å deep: 79.40", "Al bonded to 5 O, 3.2 Å deep: 79.84", "Al bonded to 6 O, 2.8 Å deep: 79.67", "Al bonded to 4 O, 3.0 Å deep: 79.31"], "structure": {"about": "In Å, with z along the outward normal. The atoms with lines are numbered, and the rest of the species and the slab's nearest atoms follow.", "cell_ang": [[10.363, 0.0, 0.0], [-0.074, 10.699, 0.0], [0.0, 0.0, 24.0]], "atoms": ["N1 0.00 0.00 0.00", "C2 -1.36 -0.40 0.45", "C3 -2.99 -2.32 0.68", "C4 -3.18 -3.83 0.56", "Al5 0.60 -0.06 -1.97", "C -1.54 -1.91 0.43", "H -2.88 -4.16 -0.44", "H -2.59 -4.37 1.30", "H -4.23 -4.11 0.69", "H -3.62 -1.82 -0.06", "H -3.32 -1.97 1.67", "H -1.24 -2.27 -0.55", "H -0.89 -2.36 1.19", "H -2.08 0.06 -0.23", "H -1.55 -0.01 1.45", "H 0.15 0.97 0.26", "H 0.70 -0.53 0.52", "O 1.66 -1.55 -1.94", "O -0.95 -0.98 -2.48", "O 1.97 1.12 -1.41", "O -0.51 1.48 -2.49", "H -0.01 -3.93 -0.33", "O 1.61 0.26 -3.82", "H 1.72 2.00 -1.04", "H -2.99 -6.34 -1.47", "O -4.34 -1.95 -2.55", "O -1.88 -3.76 -2.86", "Al -1.83 0.45 -3.04", "O 0.67 -4.16 -0.96", "O -3.48 0.87 -2.48", "H -3.97 2.13 -0.09", "Al 2.58 -1.33 -3.54", "H 3.83 -2.52 0.08", "Al 2.98 1.32 -2.93", "O -3.01 -6.40 -2.44", "Al -0.94 -2.34 -3.61", "O 1.49 3.72 -0.53", "O 3.16 -3.19 -0.03", "Al 0.09 2.79 -3.47", "O 0.72 -2.54 -4.16", "Al -3.47 -3.09 -3.53"]}, "run_times": ["the ground state of a slab in VASP, in PBEsol and then r²SCAN and then HSE06, with its answer to a field (127 atoms): 588 s on 16 vCPUs (Intel Xeon).", "a core hole of a slab in VASP, in PBEsol and then r²SCAN and then HSE06, 5 runs (127 atoms): 368 to 670 s each on 16 vCPUs (AMD EPYC, Intel Xeon)."]}